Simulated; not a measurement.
{"formula": "Sr2PdPuO6", "space_group": "R-3", "property": "relaxed structure and formation energy", "method": {"name": "r²SCAN", "program": "dft", "known_error": "On compounds of Pa to Cm in our tests, with or without rVV10, it missed over 50 measured formation enthalpies by 0.07 to 0.08 eV per atom and 147 volumes by 2.2% on average."}, "notes": ["DFT took every step of the relaxation. No distortion of lower symmetry was looked for, except any that an order of spins or orbitals brings, so the crystal may be unstable against one.", "The values with spin–orbit coupling rest on a further run, with no atom moved and the spins started along c. All the others leave it out. With Pa to Cm we haven't tested the coupling's effect on the formation energy against measurement, and it can differ much between functionals and between programs.", "The hull is built from a list of measured and predicted phases of these elements, in the same method. Most of those were relaxed by a learned potential and then loosely by DFT, which in a few left the potential's cell as it was.", "In our tests the cohesive energies of 22 transition metals missed by 0.4 eV per atom on average, and a compound carries its elements' errors in proportion.", "In our tests the cohesive energies of Th to Cm missed by up to 1 eV per atom.", "The density takes Pu's mass number as 244.", "Through its 9 O, Sr shares faces with 1 Pd and 1 Pu, edges with 6 Sr, 3 Pd and 3 Pu, and corners with 6 Sr. Through its 6 O, Pd shares faces with 2 Sr, edges with 6 Sr, and corners with 6 Pu. Through its 6 O, Pu shares faces with 2 Sr, edges with 6 Sr, and corners with 6 Pd.", "Our list of phases has no other structure of this formula, so none was compared.", "A partly filled 5f shell has several states in r²SCAN, and a calculation can end in one that is up to 0.1 eV per atom above the lowest, with another gap and another ranking of the magnetic orders.", "The moments on plutonium are the spins alone, without the orbital moment, which opposes the spin and is usually as large or larger. The real moments on plutonium, and their order, may be quite different, or they may vanish.", "Plutonium has no stable isotope, so this crystal is radioactive.", "Its two gaps alone don't show whether spin–orbit coupling has inverted the bands.", "With spin–orbit coupling a gap in r²SCAN is usually too narrow, unless the bands are inverted, so it needn't be nearer the real one than the gap without.", "r²SCAN can choose the wrong magnetic order, or give one to a crystal that really has none."], "caution": "Some of these results are doubtful; see the notes after them.", "values": {"formation_energy_eV_per_atom": -2.513, "energy_above_hull_meV_per_atom": 78, "cohesive_energy_eV_per_atom": 5.31, "band_gap_eV": 0.47, "gap_is_direct": true, "least_direct_gap_eV": 0.47, "density_g_per_cm3": 7.45, "volume_Å3_per_atom": 13.86, "magnetic_order": "ferromagnetic", "kind_of_order_is_decided_in_this_method": false, "net_moment_μB_per_formula_unit": 4.0, "formation_energy_with_spin_orbit_eV_per_atom": -2.542, "band_gap_with_spin_orbit_eV": 0.31, "dimensions_of_bonding": 3, "is_polar": false, "nearest_neighbours_Å": {"Pd–O": 2.03, "Pu–O": 2.17, "Sr–O": 2.53}, "neighbours": {"Sr": "9 O (3 at 2.53, 3 at 2.81 and 3 at 3.00 Å) [3 more O at 3.35 Å]", "Pd": "6 O at 2.03 Å [PdO₆ octahedron]", "Pu": "6 O at 2.17 Å [PuO₆ octahedron, angles 87 to 93°]", "O": "1 Pd at 2.03 Å, 1 Pu at 2.17 Å and 3 Sr (1 at 2.53, 1 at 2.81 and 1 at 3.00 Å)"}, "shortest_distances_of_other_pairs_Å": {"Sr–Pd": 3.41, "Sr–Pu": 3.56}, "lowest_mixture_of_other_formulas": [{"formula": "Sr2PuO5", "space_group": "P2_1/c", "share_of_atoms": 0.533, "formation_energy_eV_per_atom": -3.071, "structure_is_by_analogy": true}, {"formula": "SrPd3O4", "space_group": "Pm-3n", "share_of_atoms": 0.267, "formation_energy_eV_per_atom": -1.309, "structure_is_from": "the Materials Project"}, {"formula": "SrPuO4", "space_group": "Pbcm", "share_of_atoms": 0.2, "formation_energy_eV_per_atom": -3.02, "structure_is_by_analogy": true}], "energy_above_that_mixture_meV_per_atom": 78, "lower_form_from_a_second_start": {"space_group": "C2/m", "cell": {"a": 10.964, "b": 5.633, "c": 5.364, "beta": 115.49}, "sites": [["Sr", "4i", 0.2382, 0, 0.7081], ["Pd", "2a", 0, 0, 0], ["Pu", "2d", 0, 0.5, 0.5], ["O", "4i", 0.3187, 0, 0.2112], ["O", "8j", 0.074, 0.2416, 0.3056]]}}, "structure": {"cell": {"a": 5.868, "c": 13.949}, "sites": [["Sr", "6c", 0, 0, 0.2446], ["Pd", "3a", 0, 0, 0], ["Pu", "3b", 0, 0, 0.5], ["O", "18f", 0.0152, 0.4376, 0.749]], "relaxed_in": "r²SCAN", "before_relaxation": {"source": "a calculated one from the Open Quantum Materials Database", "space_group": "P-1", "cell": {"a": 5.755, "b": 5.785, "c": 5.807, "alpha": 60.9, "beta": 61.32, "gamma": 60.46}, "sites": [["Sr", "2i", 0.2566, 0.2491, 0.2367], ["Pd", "1a", 0, 0, 0], ["Pu", "1h", 0.5, 0.5, 0.5], ["O", "2i", 0.15, 0.7691, 0.3271], ["O", "2i", 0.2753, 0.6964, 0.8248], ["O", "2i", 0.2963, 0.1834, 0.7992]]}}, "notes_on_the_results": {"notes": ["A second start reached a lower form with another magnetic state, so the kind of order isn't decided.", "The crystal's relaxation began in space group P-1 with 10 atoms in the primitive cell, and ended within 0.03 Å of the higher symmetry of space group R-3.", "Started from a learned potential's guess instead, DFT relaxes the crystal into another form, with space group C2/m and 14.95 Å³ per atom, which is 31 meV per atom lower, and which the energy above the hull doesn't count. That form is antiferromagnetic, with moments of up to 1.99 μB within atomic spheres.", "Neighbours in that form: Sr has 7 O (5 at 2.45 to 2.55 and 2 at 2.96 Å) [1 more O at 3.15 Å]. Pd has 4 O at 2.01 Å [PdO₄ square, angles 85 to 95°]. Pu has 6 O (2 at 1.92 and 4 at 2.14 Å) [PuO₆ octahedron, uneven bonds, angles 85 to 95°]. O1 has 1 Pu at 1.92 Å and 3 Sr (1 at 2.45 and 2 at 2.96 Å). O2 has 1 Pd at 2.01 Å, 1 Pu at 2.14 Å and 2 Sr at 2.53 and 2.55 Å. The shortest Sr–Pu distance is 3.50 Å, Sr–Pd 3.56 Å, Sr–Sr 3.67 Å and Pd–Pu 3.89 Å.", "The other values and the later notes are of the crystal, and not of that form.", "The formation energy is relative to fcc Sr (ferromagnetic in r²SCAN, unlike the real metal; the moments lower that metal by about 8 meV per Sr atom), fcc Pd (ferromagnetic in r²SCAN, unlike the real metal; the moments lower that metal by about 10 meV per Pd atom), distorted δ-Pu (not its usual form, antiferromagnetic in r²SCAN, unlike the real metal) and O₂ molecules.", "The band gap is direct, at Γ. Both edges of the gap belong to the majority spin. The conduction bands are as low at a point near k = (0.22, −0.21, 0.37), to within 0.01 eV. r²SCAN puts the filled 5f levels of plutonium too high and the empty ones too low, so the real gap may be much wider than r²SCAN's, as it was by 1.5 to 2 eV in our tests of three dioxides. Here k is in the reciprocal axes of the conventional cell."]}, "run_times": {"relaxation_and_ground_state": ["The learned potential PET-OMat, first guess at the structure, which DFT may not use (10 atoms): 11 s on 4 vCPUs (AMD EPYC).", "r²SCAN single point, 9 runs (10 atoms): from 8 s (135 k-points, light settings) to 59 s (128 k-points, spin-polarised, light settings) on 4 vCPUs, summing to 6.4 min.", "r²SCAN single point, 28 runs (spin-polarised): from 11 s (10 atoms, 5×5×5 k-mesh, light settings) to 5.2 min (40 atoms, 80 k-points) on 16 vCPUs, summing to 30 min.", "r²SCAN relaxation, 9 runs (spin-polarised): from 69 s (10 atoms, 4×4×4 k-mesh, 8 steps) to 12 min (40 atoms, 36 k-points, 9 steps) on 16 vCPUs, summing to 35 min.", "r²SCAN single point with band energies, 3 runs (10 atoms, spin-polarised): from 30 s (108 k-points, bands at 17 k-points) to 76 s (320 k-points, bands at 76 k-points) on 16 vCPUs (Intel Xeon), summing to 2.7 min.", "r²SCAN+SOC single point with band energies, 2 runs (10 atoms, 108 k-points): 2.8 min (bands at 17 k-points) and 3.0 min (with a search for the band edges over many further k-points) on 16 vCPUs.", "Together these used 20 vCPU-hours."]}}